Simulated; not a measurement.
{"formula": "BiVO2(SeO3)2", "space_group": "P2_1/c", "property": "the band gap in LAK, TASK, mTASK or HLE17, semilocal stand-ins for a hybrid", "method": {"name": "a meta-GGA made for gaps, starting from the crystal as relaxed in r²SCAN", "program": "VASP 6.6.1", "settings": {"functional": "LAK"}, "run_in": "LAK", "in_general": "Each meta-GGA is self-consistent on the ground state's structure and magnetic order, without spin–orbit coupling. Against measured gaps, our mean signed errors for s–p semiconductors and for insulators over 4.5 eV were: TASK +0.1 and −0.5 eV, mTASK +0.4 and +0.5, LAK −0.2 and −2.4, HLE17 −0.3 and −1.7, and r²SCAN −0.6 and −2.5. All were low for oxides with empty d shells, and TASK averaged −0.7 in oxides and fluorides. VASP gives the levels, and our own scripts find the band edges. Any check in GPAW calls Libxc through a wrapper of our own for LAK and HLE17, and makes some of its PAW files afresh."}, "values": {"band_gap_in_LAK_in_eV": 2.62, "excess_of_the_least_direct_gap_over_the_band_gap_in_LAK_in_eV": 0.17}, "structure": {"cell": {"a": 6.836, "b": 7.13, "c": 27.323, "beta": 90.32}, "sites": [["Bi", "4e", 0.0726, 0.234, 0.2876], ["Bi", "4e", 0.3831, 0.7288, 0.3197], ["V", "4e", 0.3692, 0.0387, 0.5565], ["V", "4e", 0.394, 0.5216, 0.5583], ["Se", "4e", 0.0193, 0.2497, 0.4244], ["Se", "4e", 0.111, 0.2336, 0.1686], ["Se", "4e", 0.2096, 0.7488, 0.9565], ["Se", "4e", 0.4577, 0.7343, 0.1824], ["O", "4e", 0.0111, 0.5911, 0.8015], ["O", "4e", 0.0269, 0.564, 0.3033], ["O", "4e", 0.0424, 0.7373, 0.1352], ["O", "4e", 0.1065, 0.5617, 0.0522], ["O", "4e", 0.1122, 0.5586, 0.5561], ["O", "4e", 0.2006, 0.7443, 0.396], ["O", "4e", 0.3062, 0.2471, 0.0375], ["O", "4e", 0.3081, 0.2213, 0.2077], ["O", "4e", 0.3076, 0.7314, 0.2319], ["O", "4e", 0.3617, 0.5606, 0.4712], ["O", "4e", 0.3642, 0.558, 0.968], ["O", "4e", 0.3721, 0.0622, 0.3055], ["O", "4e", 0.373, 0.0947, 0.803], ["O", "4e", 0.4075, 0.0698, 0.6145], ["O", "4e", 0.4318, 0.0432, 0.1148], ["O", "4e", 0.4374, 0.7515, 0.5585]], "relaxed_in": "r²SCAN", "starting_structure": "a measured one from the Crystallography Open Database"}, "notes_on_the_results": {"notes": ["Band gap in LAK, by VASP, on the structure that r²SCAN gave: 2.62 eV, indirect, from a point near k = (0.5, 0.45, 0) to Γ. The least direct gap is 2.79 eV, at the zone-boundary point k = (0.5, 0, 0). Here k is in the reciprocal axes of the conventional cell.", "Band gap in r²SCAN itself, by our DFT code in the ground state: 2.53 eV, indirect, from a point near k = (0.5, 0.46, −0.1) to Γ."]}, "run_times": {"this_calculation": ["VASP, LAK ground state and band-edge search (96 atoms, 12 k-points): 6.2 h on 60 vCPUs (AMD EPYC)."]}}